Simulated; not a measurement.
{"conductor": "Cu (fcc)", "boundary": "Σ43 (335)[1-10] symmetric tilt boundary", "disorientation_deg": 60.8, "series": ["The resistance of grain boundaries in Cu (fcc): symmetric tilt about [1-10]", "The resistance of the Σ43 (335)[1-10] symmetric tilt boundary in cubic conductors"], "method": "Landauer transmission at zero bias between two semi-infinite perfect crystals, from plane-wave PAW DFT in our DFT code, in r²SCAN, PBEsol and LAK (the meta-GGA of Lebeda, Aschebrock and Kümmel), all on one structure. The junction's potential comes from a slab of 100 atoms, with about 15 Å or more of each crystal, k-points that span 38 Å or more, a Gaussian smearing of 0.1 eV and no search for lower electronic states. The program then solved that slab again with Fermi–Dirac occupations at 300 K, on k-points that it chose for an error of 1% in the resistance (610 inequivalent ones in r²SCAN, where the table of runs counts the first run's). Each crystal's potential comes from a bulk run of its own. The plane waves fade out smoothly around 450 eV in r²SCAN, 360 eV in PBEsol and 570 eV in LAK. The conductance per area, G, is averaged over the electrons' energies at 300 K, with the atoms at rest, and is summed over 1,384 inequivalent k-points in r²SCAN, which the program refined. With G₁ and G₂ the perfect crystals' ballistic conductances, the specific resistance is 1/G − (1/G₁ + 1/G₂)/2, a formula that takes the arriving electrons' directions to be randomised. 1 fΩ m² is 10⁻¹⁵ Ω m².", "structure_found_by": "The clean boundary is flat, ordered and at 0 K. 2,898 trials on interatomic potentials, ranked by the learned potential PET-MAD, proposed its forms. r²SCAN relaxed the best in a periodic bicrystal, whose boundaries are about 12 Å apart, and this is the lowest that ended soundly, or the simplest that ties with it. It was then set between two perfect crystals at r²SCAN's lattice, which were held at the offset of that bicrystal's grains, and r²SCAN relaxed the 24 Å between them again, in a slab with about 7 Å or more of each.", "tests": "On 15 ordered grain boundaries in 11 conductors, 25 Å of each crystal in the slab changed the resistance by at most 0.5%. Relaxing a region about 10 Å thicker around each of those boundaries changed its resistance by at most 2%. As a second code, SIESTA with TBtrans repeated 200 of our smaller ordered boundaries in PBEsol, on the same structures and by the same formula. Of those, 95 had a guest, and 183 were drawn at random. It gave no result on 2 more. Our DFT code's whole resistance differed from SIESTA's by a median 1.3%, and by at most 20%.", "lab_check": "This method missed its lab check. As a share of what measured polycrystals show for each boundary crossed, which is itself uncertain by up to twofold, the median resistance of clean coincidence boundaries was about 90% in Al, 20% in Cu and 20% in Ni. Against less certain measurements it was about 50% in Au and 80% in Mo. Aluminium's coherent twin resisted 9 times as much as in its one measurement, in each of two programs. Earlier studies by this method missed too, as real boundaries in bulk metals resisted more than the calculated ones.", "results": {"r²SCAN": {"specific_resistance_fOhm_m2": 0.14, "conductance_per_fOhm_m2": 0.9687, "perfect_crystal's_ballistic_conductance_per_fOhm_m2": 1.12, "percent_of_channels_reflected": 13.6, "program's_estimate_of_the_k_sum's_error_in_the_conductance_percent": 0.3}, "PBEsol": {"specific_resistance_fOhm_m2": 0.139, "conductance_per_fOhm_m2": 0.9697, "perfect_crystal's_ballistic_conductance_per_fOhm_m2": 1.12, "percent_of_channels_reflected": 13.5, "program's_estimate_of_the_k_sum's_error_in_the_conductance_percent": 0.2}, "LAK": {"specific_resistance_fOhm_m2": 0.145, "conductance_per_fOhm_m2": 0.963, "perfect_crystal's_ballistic_conductance_per_fOhm_m2": 1.12, "percent_of_channels_reflected": 14.0, "program's_estimate_of_the_k_sum's_error_in_the_conductance_percent": 0.3}}, "range_across_methods_as_percent_of_their_mean": 3.8, "resistivity_that_one_such_boundary_across_a_line_every_10_nm_would_add_uOhm_cm": {"r²SCAN": 1.4, "PBEsol": 1.39, "LAK": 1.45}, "the_boundary": {"about": "In r²SCAN, for the clean boundary in the periodic bicrystal. A bond joins atoms within 3.05 Å. An atom is disturbed if its neighbours lie, as a root mean square, over a tenth of the shortest bond from their places in either grain. The grains are distorted even in their middles, so the bicrystal's two boundaries interact. ", "lattice_constants_A": [3.576, 3.576, 3.576], "energy_J_m2": 0.699, "excess_volume_A3_per_A2": 0.1, "repeat's_area_A2": 21.0, "the_boundary's_plane_is": "no mirror or glide plane", "disturbed_atoms_per_nm2": 62.0, "net_bonds_missing_per_nm2": 9.5, "shortest_distances_A": {"bicrystal": {"Cu–Cu": 2.37}, "bulk": {"Cu–Cu": 2.53}}}, "its_electrons": {"method": "r²SCAN", "percent_reflected_at_0.15_eV_below_the_Fermi_level_at_it_and_0.15_eV_above": [13, 13, 15], "least_and_most_Bader_charge_e": {"between_the_crystals": {"Cu": [-0.05, 0.04]}, "in_the_lower_crystal": {"Cu": 0.0}}}, "structure": {"repeat_in_the_plane_A": [[2.5284, 0.0, 0.0], [-1.2642, 8.2898, 0.0]], "lower_crystal": {"fills_the_heights_below_A": -0.128, "vectors_A": [[-2.5284, 0.0, 0.0], [-1.2642, -8.2898, 0.0], [-1.2642, -2.1206, 0.5453]], "atoms_A": [["Cu", 1.264, 7.916, 6.142]]}, "atoms_between_A": [["Cu", 1.264, 6.373, 0.147], ["Cu", 0.0, 4.254, 0.686], ["Cu", 1.264, 2.131, 1.231], ["Cu", 0.0, 0.01, 1.78], ["Cu", 0.0, 6.179, 2.328], ["Cu", 1.264, 4.059, 2.863], ["Cu", 0.0, 1.935, 3.405], ["Cu", 0.0, 8.101, 3.966], ["Cu", 1.264, 5.984, 4.509], ["Cu", 0.0, 3.863, 5.039], ["Cu", 1.264, 1.737, 5.579], ["Cu", 1.264, 7.903, 6.164], ["Cu", 0.0, 5.792, 6.688], ["Cu", 1.264, 3.667, 7.207], ["Cu", 0.0, 1.537, 7.748], ["Cu", 0.0, 7.709, 8.381], ["Cu", 1.264, 5.597, 8.857], ["Cu", 0.0, 3.465, 9.365], ["Cu", 1.264, 1.377, 9.915], ["Cu", 1.264, 7.46, 10.637], ["Cu", 0.0, 5.295, 10.988], ["Cu", 0.0, 2.797, 11.76], ["Cu", 1.264, 0.7, 12.182], ["Cu", 1.264, 4.566, 12.966], ["Cu", 0.0, 6.685, 13.089], ["Cu", 1.264, 2.375, 14.156], ["Cu", 0.0, 0.253, 14.185], ["Cu", 0.0, 4.355, 15.041], ["Cu", 1.264, 6.435, 15.438], ["Cu", 1.264, 0.222, 16.227], ["Cu", 0.0, 2.339, 16.485], ["Cu", 1.264, 4.449, 17.165], ["Cu", 0.0, 6.547, 17.693], ["Cu", 0.0, 0.396, 18.316], ["Cu", 1.264, 2.507, 18.737], ["Cu", 0.0, 4.62, 19.336], ["Cu", 1.264, 6.738, 19.888], ["Cu", 1.264, 0.577, 20.455], ["Cu", 0.0, 2.693, 20.95], ["Cu", 1.264, 4.81, 21.515], ["Cu", 0.0, 6.931, 22.067], ["Cu", 0.0, 0.765, 22.616], ["Cu", 1.264, 2.883, 23.143], ["Cu", 0.0, 5.0, 23.696]], "upper_crystal": {"fills_the_heights_above_A": 23.969, "vectors_A": [[2.5284, 0.0, 0.0], [1.2642, 8.2898, 0.0], [1.2642, 2.1206, 0.5453]], "atoms_A": [["Cu", 0.0, 0.373, 18.244]]}}, "run_times": ["r²SCAN relaxation between two leads, in our DFT code (70 atoms): 14 s on one H200.", "r²SCAN transmission in our DFT code (100 atoms): 538 s on one H200.", "PBEsol transmission in our DFT code (100 atoms): 246 s on one H200.", "LAK transmission in our DFT code (100 atoms): 385 s on one H200."]}